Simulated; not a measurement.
{"formula": "LiMgPO4", "space_group": "Pnma", "property": "elastic stiffness", "method": {"name": "r²SCAN, from the stresses under strains of about 1% with the atoms relaxed, at 0 K", "program": "dft", "known_error": "In our tests of r²SCAN on semiconductors and insulators without moments, the bulk modulus was typically 6% from the measured one (167 crystals), and the shear modulus 4%, mostly too high (57)."}, "notes": ["The constants are the independent ones, in Voigt's notation, with x along a and y in the plane of a and b.", "The first three moduli are a polycrystal's, as Hill's means of Reuss's and Voigt's bounds, and they give the sound speeds and the Debye temperature. The hydrostatic bulk modulus is a single crystal's, in the limit of zero pressure. The minimum conductivity is Cahill's estimate of what vibrations alone would carry in the same solid fully disordered, at high temperature, and isn't the crystal's.", "An elastically stable crystal can still have unstable vibrations.", "The remaining notes are on the crystal's structure and ground state.", "The gap in r²SCAN is typically 20 to 30% too narrow, by our tests."], "values": {"bulk_modulus_GPa": 97.4, "shear_modulus_GPa": 65.9, "young_modulus_GPa": 161, "poisson_ratio": 0.22, "elastically_stable": true, "elastic_constants_GPa": {"C11": 175, "C12": 59.1, "C13": 50.9, "C22": 186, "C23": 38.6, "C33": 219, "C44": 53.5, "C55": 68.2, "C66": 67.5}, "density_g_per_cm3": 3.01, "hydrostatic_bulk_modulus_GPa": 97.3, "bulk_modulus_bounds_GPa": [97.3, 97.5], "shear_modulus_bounds_GPa": [65.1, 66.6], "universal_anisotropy_index": 0.12, "bulk_over_shear_modulus": 1.48, "young_moduli_along_x_y_z_GPa": [149, 164, 202], "linear_compressibilities_along_x_y_z_per_TPa": [3.6, 3.59, 3.09], "longitudinal_sound_speed_km_per_s": 7.85, "transverse_sound_speed_km_per_s": 4.68, "mean_sound_speed_km_per_s": 5.18, "debye_temperature_K": 717, "minimum_lattice_thermal_conductivity_W_per_m_K": 2.1}, "structure": {"cell": {"a": 10.118, "b": 5.891, "c": 4.679}, "sites": [["Li", "4a", 0, 0, 0], ["Mg", "4c", 0.2226, 0.25, 0.4821], ["P", "4c", 0.4057, 0.25, 0.9165], ["O", "4c", 0.0478, 0.25, 0.7012], ["O", "4c", 0.3996, 0.25, 0.242], ["O", "8d", 0.1658, 0.5432, 0.2791]], "relaxed_in": "r²SCAN", "starting_structure": "a measured one from the Crystallography Open Database"}, "ground_state": {"method": "r²SCAN", "program": "dft", "energy_above_hull_meV_per_atom": 0, "magnetic_order": "none"}, "run_times": {"this_property": ["r²SCAN relaxation in a fixed cell for the elastic constants, 7 runs (28 atoms, 90 k-points): from 9 s (2 steps) to 25 s (5 steps) on 16 vCPUs (AMD EPYC), summing to 2.0 min."]}}